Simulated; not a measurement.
{"title": "Hydrogen abstraction by a radical, on α-cristobalite SiO₂(101) with 4.9 single silanols per nm²: first Hf(NEt₂)₄ binds at O–H and loses NEt₂ as HNEt₂; and in this step the radical O takes a hydrogen from the grafted group's NEt₂", "sort": "hydrogen abstraction by a radical", "process": "Steps of this sort occur in a plasma's half-cycle of atomic layer deposition. These molecules and this surface are one of many combinations that were calculated for comparison, and need not be a working process.", "equation": "O–Hf(NEt₂)₃* + O → O–Hf(NEt₂)₂(NEtCHMe)* + OH", "notation": "A star marks what is bound to the surface. The atoms before a grafted atom count the surface's hydrogens that its ligands have taken, and it may be bonded to more. NEt₂ is diethylamido.", "surface": "α-cristobalite SiO₂(101) with 4.9 single silanols per nm², carrying the product of O–H* + Hf(NEt₂)₄ → O–Hf(NEt₂)₃* + HNEt₂. Its Hf atom is bonded to one O and one OH of the face's own", "molecules": ["Hf(NEt₂)₄, tetrakis(diethylamido)hafnium", "O, oxygen atom"], "series": [{"series": "on α-cristobalite SiO₂(101) with 4.9 single silanols per nm²: first M(NEt₂)₄ binds at O–H and loses NEt₂ as HNEt₂; and in this step the radical O takes a hydrogen from the grafted group's NEt₂", "what_changes": "the central atom M", "here": "Hf"}, {"series": "on α-cristobalite SiO₂(101) with 4.9 single silanols per nm²: first HfL₄ binds at O–H and loses L as HL; and in this step the radical O takes a hydrogen from the grafted group's L", "what_changes": "the ligand L", "here": "NEt₂"}, {"series": "on α-cristobalite SiO₂(101) with 4.9 single silanols per nm²: first Hf(NEt₂)₄ binds at O–H and loses NEt₂ as HNEt₂; and in this step the radical R takes a hydrogen from the grafted group's NEt₂", "what_changes": "the radical R", "here": "O"}], "method": {"slab": "The slab was cut from the bulk crystal, with two sheets of tetrahedra. Its lowest layers are held at the bulk's places, and their cut bonds are capped with H. Its top was annealed with the learned potential PET-MAD-S 1.6, and r²SCAN+rVV10 then chose among several forms. The cell has r²SCAN+rVV10's own lattice constants. For this record DFT relaxed all but the 40 held atoms of the slab's 157 (HfSi₃₂C₁₂H₄₅N₃O₆₄), in a periodic cell of 12.86 by 12.86 Å at 99° (1.63 nm²) that is 27.5 Å high.", "dft": "Plane-wave PAW DFT in our DFT code, with a cutoff of 540 eV (around which the plane waves fade out), the Γ point alone, Gaussian smearing of 0.01 eV and a dipole correction. Each gas is one molecule in a box, at the same cutoff. Structures were converged on r²SCAN+rVV10's own forces, to 0.03 eV/Å unless a doubt says otherwise, by our optimiser, in which a learned potential only chooses the next point. Each energy is then a single point with a search for lower electronic states, magnetic ones included. The values in HSE06-D3(BJ), rev-vdW-DF2, RPBE and ωB97M-V are such single points on r²SCAN+rVV10's structures, and not those methods' own minima or saddles. RPBE has no dispersion term, so can put a state that dispersion binds, as it does a large adsorbed molecule, far too high.", "search": "The radical was set down by rule at the 2 most open sites, and the path was sought in DFT from there. A wider search, with a learned potential, gave no path that DFT followed without other bonds changing. Another path, or another reaction altogether, may exist.", "zero_point_terms": "They are harmonic, from the vibrations of 9 atoms at and around the reacting bonds, with all the others held. Each is for r²SCAN+rVV10's own states, and needn't suit a method whose value is between others.", "warnings": "The optimiser's points go through the program's interface for dynamics, which can warn of a trajectory's energy whenever the search jumps to an unrelated structure. A real change of electronic state at a given structure shows against its single point, and is then listed as a doubt."}, "known_errors": ["This sort of step hasn't been checked against measurements. Where 17 of our saddles' energies from the gas were set against experiments, mostly for small molecules on silicon and metals, r²SCAN+rVV10 was off by 0.38 eV on average (70% of their mean size), and too low in 16. On the same structures the error was 0.30 eV (55%) in rev-vdW-DF2, 0.28 eV (51%) in RPBE.", "On our structures, mostly of non-metals, VASP's single points repeated 133 of r²SCAN+rVV10's barriers to 0.008 eV on average (1% of their mean size), and 159 reaction energies to 0.012 eV (1%). A finer k-mesh moved such values by under 0.01 eV on average (under 1%), and by 0.17 eV at most.", "Energies are electronic ones, extrapolated to no smearing, with no zero-point, thermal or entropy terms and no spin–orbit coupling. They hold for this slab and coverage, and the slab's size wasn't varied for this case."], "reacting_bonds": {"where_the_product's_search_began": "from a CH₂ bonded to one C and one N", "bonds_to_form": ["O158–H151"], "bonds_to_break": ["C144–H151"]}, "outcome": "No path for this step was found, so the barrier is unknown. One search ended thus: “What was to leave only moved into another bond.” The product is the lowest that a separate search with the potential found, relaxed by DFT.", "values": [{"quantity": "barrier", "definition": "No path was found.", "eV": null}, {"quantity": "reaction energy", "definition": "The energy of the products apart less that of the reactants apart. It's negative where the step releases energy.", "eV": {"r²SCAN+rVV10": -0.81, "HSE06-D3(BJ)": -0.64, "rev-vdW-DF2": -0.85, "RPBE": -0.88, "ωB97M-V": -0.52}, "agreement": "The slab's 4 methods with dispersion agree on the sign, and span 0.33 eV, or 41% of r²SCAN+rVV10's value. RPBE, without dispersion, has the same sign as r²SCAN+rVV10.", "zero_point_term_to_add_eV": {"r²SCAN+rVV10": -0.16}}], "states": {"about": "All of these are r²SCAN+rVV10's, unless a key names another method. An atom's number is its place in the cell, and a bonded neighbour is any atom within about 1.3 times the sum of the covalent radii, which at a saddle can be a mere contact. Stiff vibrations are the harmonic ones above 1300 cm⁻¹, of the atoms around the reacting bonds alone. Atoms' moments are Hirshfeld's. A slab's gap and edges are those of the whole thin slab at its k-points, surface states and underside included, so they aren't the material's own. Where a molecule has no bound empty level, its LUMO is a state of its box. The dipole is the whole cell's, and is positive where its positive end is on top.", "in_order": [{"state": "the surface before the step", "is": "a minimum", "lengths_Å": {"C144–H151": 1.1}, "bonded_neighbours_Å": {"C144": "H152 1.10, H151 1.10, N145 1.46, C143 1.52", "H151": "C144 1.10"}, "bader_charges_e": {"C144": 0.41, "H151": -0.04}, "gap_eV": {"r²SCAN+rVV10": 3.78, "HSE06-D3(BJ)": 4.58}, "band_edges_from_the_vacuum_eV": {"r²SCAN+rVV10": {"highest_filled": -4.93, "lowest_empty": -1.16}, "HSE06-D3(BJ)": {"highest_filled": -5.55, "lowest_empty": -0.97}}, "dipole_e_Å": 0.32}, {"state": "the arriving gas", "is": "an atom of O", "bonded_neighbours_Å": {"O158": "none"}, "bader_charges_e": {"O158": 0.0}, "moments_muB": {"molecule": 2.0, "O158": 2.0}}, {"state": "the surface after the step", "is": "a minimum", "stiff_vibrations_per_cm": [1382, 1415, 1458, 1476, 2958, 2987, 3103, 3153], "bonded_neighbours_Å": {"C144": "H152 1.08, N145 1.37, C143 1.48"}, "bader_charges_e": {"C144": 0.41}, "moments_muB": {"cell": 1.0, "C144": 0.51, "Hf112": 0.14}, "gap_eV": {"r²SCAN+rVV10": 1.74, "HSE06-D3(BJ)": 2.34}, "band_edges_from_the_vacuum_eV": {"r²SCAN+rVV10": {"highest_filled": -2.96, "lowest_empty": -1.22}, "HSE06-D3(BJ)": {"highest_filled": -3.35, "lowest_empty": -1.01}}, "dipole_e_Å": 0.28}, {"state": "the leaving gas", "is": "a molecule of HO", "lengths_Å": {"O158–H151": 0.97}, "stiff_vibrations_per_cm": [3715], "bonded_neighbours_Å": {"H151": "O158 0.97", "O158": "H151 0.97"}, "bader_charges_e": {"H151": 0.56, "O158": -0.56}, "moments_muB": {"molecule": 1.0, "O158": 0.96}, "homo_lumo_gap_eV": {"r²SCAN+rVV10": 2.34, "HSE06-D3(BJ)": 4.1}}]}, "structures": {"about": "Positions in Å of the reacting groups and the atoms that hold them, with the vacuum along +z. The slab is periodic in its plane, so two bonded atoms may be printed a cell apart. The minima and saddles are r²SCAN+rVV10's.", "the surface before the step": "C143 2.29 8.46 15.65; C144 3.36 8.90 16.62; N145 3.64 10.33 16.52; H151 3.06 8.66 17.65; H152 4.27 8.31 16.42", "the surface after the step": "C143 2.31 8.36 15.72; C144 3.33 8.95 16.62; N145 3.61 10.29 16.54; H152 3.96 8.32 17.24"}, "run_times": ["search for the lowest product with the learned potential PET-MAD and D3(BJ), 2 runs (158 to 173 atoms): 672 to 1,316 s each on 16 vCPUs (AMD EPYC, Intel Xeon).", "first guesses at the step's saddles with the learned potential PET-MAD and D3(BJ) (173 atoms): 710 s on 16 vCPUs (Intel Xeon).", "relaxations with a learned potential, and not DFT (157 atoms): 65 s on one shared H100.", "checks of the proposed structures with the learned potential PET-MAD and D3(BJ) (173 atoms): 97 s on 8 vCPUs (AMD EPYC).", "r²SCAN+rVV10 relaxation in our DFT code, with the learned potential PET-MAD choosing the steps, 10 runs (112 to 157 atoms): 40 to 598 s each on 16 vCPUs (AMD EPYC, Intel Xeon).", "r²SCAN+rVV10 single point in our DFT code, with a search for lower electronic states, 10 runs (112 to 157 atoms): 43 to 363 s each on 16 vCPUs (AMD EPYC, Intel Xeon).", "r²SCAN+rVV10 relaxation of a molecule in our DFT code, with the learned potential PET-MAD choosing the steps (61 atoms): 201 s on 16 vCPUs (AMD EPYC).", "r²SCAN+rVV10 single point of a molecule in our DFT code, with a search for lower electronic states (61 atoms): 147 s on 16 vCPUs (AMD EPYC).", "r²SCAN+rVV10 relaxation of a molecule in our DFT code, with the learned potential PET-MAD choosing the steps, 2 runs (1 to 2 atoms): 26 to 55 s each on 8 vCPUs (AMD EPYC, Intel Xeon).", "r²SCAN+rVV10 single point of a molecule in our DFT code, with a search for lower electronic states, 2 runs (1 to 2 atoms): 18 to 25 s each on 8 vCPUs (AMD EPYC).", "r²SCAN+rVV10 search for saddles and their ends in our DFT code, with the learned potential PET-MAD choosing the steps (158 atoms): 11,595 s on 16 vCPUs (AMD EPYC).", "rev-vdW-DF2 single point of a molecule in our DFT code, with a search for lower electronic states, 2 runs (1 to 2 atoms): 13 to 21 s each on 8 vCPUs (AMD EPYC).", "RPBE single point of a molecule in our DFT code, with a search for lower electronic states, 2 runs (1 to 2 atoms): 10 to 15 s each on 8 vCPUs (AMD EPYC, Intel Xeon).", "HSE06-D3(BJ) single point of a molecule in our DFT code, with a search for lower electronic states, 2 runs (1 to 2 atoms): 10 s each on 8 vCPUs (AMD EPYC).", "ωB97M-V single point of a molecule in our DFT code, with a search for lower electronic states, 2 runs (1 to 2 atoms): 20 to 61 s each on 8 vCPUs (AMD EPYC, Intel Xeon).", "rev-vdW-DF2 single point in our DFT code, with a search for lower electronic states, 2 runs (156 to 157 atoms): 90 to 160 s each on 16 vCPUs (AMD EPYC, AMD EPYC 9755).", "RPBE single point in our DFT code, with a search for lower electronic states, 2 runs (156 to 157 atoms): 36 to 55 s each on 16 vCPUs (AMD EPYC).", "HSE06-D3(BJ) single point in our DFT code, with a search for lower electronic states, 2 runs (156 to 157 atoms): 377 to 1,046 s each on 16 vCPUs (Intel Xeon).", "ωB97M-V single point in our DFT code, with a search for lower electronic states, 2 runs (156 to 157 atoms): 661 to 2,387 s each on 16 vCPUs (AMD EPYC).", "r²SCAN+rVV10 force constants by finite differences in our DFT code, 2 runs (156 to 157 atoms): 502 to 992 s each on 16 vCPUs (AMD EPYC).", "r²SCAN+rVV10 force constants by finite differences in our DFT code, 2 runs (1 to 2 atoms): 32 to 63 s each on 8 vCPUs (AMD EPYC).", "search for the step's paths with the learned potential PET-MAD and D3(BJ) (158 atoms): 10,934 s on 16 vCPUs (AMD EPYC)."]}